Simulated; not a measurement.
{"formula": "Ru2TiSn", "space_group": "Fm-3m", "property": "vacancy", "of": {"defect": "Ru vacancy", "charge": 0}, "method": {"name": "r²SCAN supercell, relaxed in a fixed cell", "program": "dft", "known_error": "In 25 pure metals the vacancy's energy was 0.3 eV from the measured one on average and up to 1.1 eV off, and five vacancies other than O's in compounds with a gap were 0.2 to 1.1 eV too low; no alloy or metallic compound was checked, and of magnetic compounds only two oxides, whose O vacancies were 0.3 and 0.9 eV too high."}, "notes": ["Only the neutral defect was calculated, though in a crystal with a gap a charged one may cost less.", "The values leave out spin–orbit coupling.", "The remaining notes are on the crystal's structure and ground state.", "In an intermetallic compound, boride, carbide or silicide of a transition metal, the gap in r²SCAN can be too wide as well as too narrow."], "structure": {"cell": {"a": 6.252}, "sites": [["Ru", "8c", 0.25, 0.25, 0.25], ["Ti", "4a", 0, 0, 0], ["Sn", "4b", 0.5, 0.5, 0.5]], "relaxed_in": "r²SCAN", "starting_structure": "a calculated one from the Materials Cloud three-dimensional crystals database, as copied in the data set Massive Atomic Diversity"}, "values": {"formation_energy_with_its_atom_put_in_its_element_eV": null, "element_as": null, "change_of_net_moment_muB": null}, "ground_state": {"method": "r²SCAN", "program": "dft", "energy_above_hull_meV_per_atom": 0, "magnetic_order": "none"}, "notes_on_the_results": {"notes": ["Its energy isn't settled. The electrons or holes that it frees crowd the bands of so small a supercell, which can make its energy far too high. In a supercell of 64 atoms that repeats every 10.8 Å, the calculation gave 0.47 eV for the vacancy, against hcp Ru (space group P6_3/mmc). That is after 0.94 eV was taken off, by an estimate, for electrons or holes that crowd the bands. A lone vacancy's energy in this crystal may be very different, so nothing here counts as a value. A learned potential (PET-OMat) gave DFT its first guess."]}, "run_times": {"this_property": ["The learned potential PET-OMat, relaxations of a supercell with a vacancy (63 atoms, 1 defect position): 19 s on 16 vCPUs (Intel Xeon).", "r²SCAN relaxation in a fixed cell, 2 runs (3×3×3 k-mesh): 19 s (64 atoms, 3 steps) and 30 s (63 atoms, 5 steps) on 16 vCPUs (AMD EPYC).", "r²SCAN single point, 4 runs (63 atoms): from 19 s (3×3×3 k-mesh) to 42 s (3×3×3 k-mesh, spin-polarised) on 16 vCPUs (AMD EPYC), summing to 2.1 min.", "r²SCAN single point, 2 runs (4 atoms): 5 s (432 k-points) and 6 s (1,024 k-points) on 4 vCPUs (AMD EPYC).", "Together these used 52 vCPU-minutes.", "Its runs, timed or not, include those on the perfect crystal, but not any shared ones behind its element's energy."]}}